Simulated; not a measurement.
{"material": "amorphous As₃₇Se₃₄Te₂₉", "nominal_atomic_percent": {"As": 37.0, "Se": 34.0, "Te": 29.0}, "how_its_cells_were_made": "A learned potential (a NEP) cooled 6 melts of about 100 atoms (starting temperature 1200 K) at 0.7 K/ps, under 0.3 GPa, and another, PET-MAD, annealed them. VASP, in r²SCAN+rVV10 without spin, then relaxed each glass's atoms and volume at 0 K. The melts were cooled under a load, which was chosen to bring six trial glasses near their measured densities. So fast a quench leaves more disorder than a real glass has, and the composition may really crystallise or unmix.", "cell": "Number 4 of 6. One cell's values scatter about the glass's.", "atoms_in_the_cell": {"As": 38, "Se": 35, "Te": 30}, "structure": {"method": "A learned potential's quench, last relaxed in r²SCAN+rVV10 by our DFT code.", "cubic_cell_side_angstrom": 14.707, "positions_angstrom": {"As": [[2.59, 7.51, 10.43], [6.43, 10.56, 5.74], [3.36, 12.18, 5.66], [6.5, 10.4, 13.09], [10.03, 11.6, 5.65], [11.88, 1.36, 11.01], [8.36, 4.73, 7.37], [7.68, 12.13, 8.91], [4.71, 14.01, 9.6], [3.13, 5.25, 9.56], [13.8, 11.13, 5.73], [2.53, 5.92, 4.75], [5.69, 13.71, 13.24], [4.69, 2.26, 14.45], [5.37, 7.93, 3.19], [10.31, 4.37, 5.84], [7.34, 9.2, 0.38], [8.42, 2.43, 3.54], [0.42, 3.49, 2.28], [1.86, 4.81, 14.43], [7.91, 6.98, 6.31], [11.26, 12.9, 0.25], [11.15, 3.86, 1.49], [12.39, 9.38, 8.61], [10.34, 13.22, 11.41], [14.57, 9.2, 2.72], [9.82, 1.94, 5.56], [6.28, 6.71, 9.58], [8.64, 11.75, 2.26], [10.1, 8.17, 6.18], [2.66, 11.77, 0.06], [5.41, 9.96, 1.71], [0.45, 7.23, 7.6], [13.4, 12.64, 1.49], [5.31, 0.13, 7.33], [2.44, 8.61, 8.21], [10.0, 10.09, 11.92], [5.63, 4.27, 13.34]], "Se": [[11.76, 14.03, 9.67], [10.55, 10.56, 9.57], [10.9, 7.24, 4.09], [11.48, 7.18, 7.94], [10.11, 13.08, 3.74], [6.62, 6.97, 14.51], [12.2, 12.41, 12.82], [12.6, 10.1, 3.85], [8.45, 13.06, 6.76], [1.79, 3.65, 4.27], [9.86, 1.86, 1.69], [5.35, 12.23, 4.35], [10.43, 10.73, 0.9], [14.64, 13.17, 4.78], [0.99, 10.34, 9.08], [3.67, 5.76, 13.18], [7.74, 12.41, 13.62], [0.42, 6.99, 5.21], [7.51, 8.36, 8.26], [6.73, 1.0, 14.15], [7.21, 14.28, 9.88], [6.74, 3.58, 5.98], [4.5, 13.27, 0.59], [4.67, 6.14, 7.9], [4.82, 8.15, 10.95], [10.03, 0.7, 12.42], [12.6, 2.48, 0.13], [12.05, 12.51, 6.69], [1.29, 5.01, 8.03], [8.14, 9.88, 3.69], [4.66, 8.92, 5.31], [3.19, 14.57, 6.12], [9.41, 4.56, 12.78], [3.61, 9.47, 0.15], [7.82, 9.23, 11.44]], "Te": [[1.34, 1.78, 9.18], [10.27, 2.79, 9.5], [11.51, 7.98, 12.45], [5.95, 3.39, 10.91], [1.33, 1.04, 2.15], [2.64, 11.34, 12.19], [8.99, 5.98, 0.1], [12.52, 3.78, 8.21], [0.42, 7.02, 14.17], [4.67, 1.61, 3.64], [13.98, 9.06, 10.64], [10.45, 6.05, 10.81], [7.1, 0.18, 3.7], [5.19, 11.38, 8.22], [2.92, 7.2, 2.48], [13.46, 6.94, 1.66], [4.93, 2.71, 7.61], [9.12, 5.39, 3.62], [13.88, 1.57, 7.34], [12.8, 4.09, 12.84], [12.1, 1.24, 4.42], [12.78, 3.82, 3.74], [14.23, 10.44, 0.38], [0.04, 14.42, 0.08], [1.33, 13.73, 11.61], [0.75, 3.49, 12.4], [3.99, 1.42, 11.23], [1.87, 12.17, 3.46], [1.78, 13.79, 8.82], [5.39, 3.59, 1.9]]}}, "density": {"method": "The volume that VASP's r²SCAN+rVV10 gave after the learned potential's quench.", "known_error": "It was about 4% under the measured density in 32 chalcogenide glasses and films.", "g_per_cm3": 4.93}, "thermal_conductivity": {"method": "Calculated by the harmonic theory of Allen and Feldman, in r²SCAN+rVV10 without spin, by our plane-wave PAW DFT code. That relaxed the cell's atoms again at its volume, to 0.003 eV/Å, and found its force constants by perturbation theory, at 300 eV and Γ. They were interpolated to 4×4×4 wavevectors, with the long-ranged forces of the Born charges. A mode's diffusivity sums its couplings to the others by the heat flux, and we gave that sum's delta function a Gaussian's standard deviation of 0.33 meV, which is four spacings of the lower half of the modes. The modes have Bose–Einstein statistics, and the structure is frozen at every temperature. Anharmonicity, the long free paths of sound waves, any electrons' heat and a film's interfaces are left out.", "known_error": "It usually reads low, and it failed its check on changes. For about 35 chalcogenide glasses and films at room temperature, it gave a median of about 0.75 of the measured value, and 0.6 to 1.15 for eight in ten. Most bulk selenides read about 0.7, as did Ge₂Sb₂Te₅, the best-measured film, while one laboratory's films and two Te-rich glasses mostly read high. It followed the changes among bulk Ge–Ga–Se glasses, but among like tellurides it did worse than assuming none. Other temperatures are unchecked, and many such glasses soften or crystallise below 600 K.", "at_300_k_w_per_m_k": 0.139, "along_x_y_and_z_at_300_k_w_per_m_k": [0.14, 0.137, 0.14], "by_temperature_w_per_m_k": {"100 K": 0.128, "150 K": 0.134, "200 K": 0.137, "250 K": 0.138, "300 K": 0.139, "400 K": 0.14, "500 K": 0.14, "600 K": 0.14}}, "dielectric_response": {"method": "Perturbation theory in r²SCAN+rVV10 by our DFT code, on one shifted k-point, with the ions' part from the harmonic modes at Γ. One soft mode can dominate that part in a cell.", "known_error": "These weren't checked against measurements, and defect levels in a quenched cell's gap can inflate them. In 99 chalcogenide cells the electronic constant was a median 6% above that of a method in VASP, and the static one 9%. In this cell, the program warned that the k-points may be too few for this response.", "electronic_dielectric_constant": 11.4, "static_dielectric_constant": 17.7, "mean_born_charges_e": {"As": 1.44, "Se": -1.41, "Te": -0.18}}, "run_times": ["r²SCAN+rVV10 relaxation, perturbation theory with a field and Allen–Feldman sums in our DFT code (103 atoms): 3,330 s on 16 vCPUs (AMD EPYC)."]}